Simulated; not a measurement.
{"material": "amorphous SiO₂/largely crystalline HfO₂ with an oxide layer of 75% Tb and 25% Y", "family": "dipole layers between amorphous silica and largely crystalline hafnia", "design": {"dopant": "Tb", "codopant": "Y", "share": 25}, "added_cations_1e14_per_cm2": {"Tb": 5.44, "Y": 1.81}, "method": "Learned potentials made this structure. NEP89 quenched the two films, and PET-MAD relaxed them, and then, with every mass set to 25 u, melted the middle of the stack at 5000 K, held it at 3200 K for 4.5 ps, cooled it to 1400 K in 9 ps and then to 100 K, and relaxed it. r²SCAN in our DFT code at 500 eV (PAW, Γ point, dipole correction) then relaxed it for up to 12 steps, towards 0.12 eV/Å. Atoms tagged 0 stayed where the potentials put them, and those tagged 2 moved as one body. The undoped stacks' and crystalline oxides' values were calculated beforehand in our DFT code, with the same PAW files. A threshold shift is the vacuum step of a blank, which is the same stack with a layer of HfO₂, less this stack's. The learned potential is poor for open 4f shells, so it melted Y in place of Tb, and only the DFT relaxation tells the two apart. There Tb is trivalent, with its 4f electrons held in the core, so their levels are left out of the gap.", "check_against_measurements": "This method missed its check: for six elements, differences between mean shifts were 0.32 V off, where 0.25 was allowed and predicting no change gives 0.44. That supports a large change's direction, and not its size. The other quantities are unchecked. No measured shift was compared for Tb. Measured with Y alone, in other stacks: −0.14 V for 0.1 nm of its oxide, and −0.22 V for 0.7 nm (Zheng et al., IEEE Transactions on Electron Devices, 2022).", "limits": "There is no silicon channel, gate metal or fixed charge, and the layer was put at the interface by hand. The potentials have no explicit long-range electrostatics. PET-MAD's energies favour large dipoles more than r²SCAN's do, so it probably exaggerates differences between layers. The slab's free faces can set its gap. The melt's height is fixed by an assumed volume for each oxide, which the added thickness mostly repeats.", "note": "This is one small glass. Its step scatters from glass to glass by 0.6 to 1.2 V, depending on the layer, so only the mean of many is a prediction. A state's shares are as our DFT code divides it among the atoms, and another division would give other shares.", "caution": "Some of these results are doubtful; see the notes after them.", "zero_of_the_shifts": "The blank only adds HfO₂ to HfO₂, which should shift nothing, yet its vacuum step lies 0.26 ± 0.05 V from that of the stack with no layer, for an unknown cause. So the zero of these shifts is unsure by about that much, and those from the blank were mostly more negative than the measured ones.", "threshold_shift_of_all_cells_V": {"mean": -0.45, "standard_error": 0.07, "cells": 126, "mean_from_the_stack_with_no_layer": -0.193}, "r2SCAN": {"vacuum_step_hafnia_less_silica_eV": -2.341, "slab_gap_eV": 3.931, "highest_filled_state_shares": {"Si": 0.02, "O": 0.95, "Hf": 0.0, "Tb": 0.02, "Y": 0.01}, "lowest_empty_state_shares": {"Si": 0.0, "O": 0.39, "Hf": 0.61, "Tb": 0.0, "Y": 0.0}, "threshold_shift_V": 0.647, "largest_force_left_eV_per_angstrom": 0.112, "dopants": {"Tb": {"effective_coordination_number": 5.29, "oxygen_bond_angstrom": 2.257, "share_of_its_oxygens_on_Si": 0.65, "share_of_its_oxygens_on_Hf": 0.31}, "Y": {"effective_coordination_number": 4.61, "oxygen_bond_angstrom": 2.187, "share_of_its_oxygens_on_Si": 0.67, "share_of_its_oxygens_on_Hf": 0.0}}, "Si_O_Si_bridges": 39, "oxygens_on_one_Si": 18, "O_O_bonds": 0}, "structure_from_the_learned_potentials": {"cell_angstrom": [10.5, 10.5, 29.0], "elements": "Si O O O O O Si O O O O O Si Si O Si O O O Si O O O Si O Si Si Si O O Si Si O Si Si Si O O O Si Si O Si O O Si O O O O O Si O Si O O O O Si O Si O Si O O O O O O O O O O O O O O O Hf Hf O O O O O Hf Hf Hf Hf O O O O O O O Hf O Hf Hf O Hf O Hf Hf O O O O O Hf O O O O O O Hf O O O Hf O O Hf Hf O Hf O O Hf O Hf Hf O Hf O O O O O O Hf Hf O O O Tb O O Tb Tb O O Y Tb O Tb O O O Y O Tb", "tags": "11011111001111111000010010000111011000100000100000101010101000101110011111122212122121211121221121222221222111211212211212111112221221221112221111111111111111111111", "positions_angstrom": [[1.591, 3.883, 13.792], [6.173, 4.803, 16.816], [5.498, 1.942, 7.641], [7.922, 5.968, 11.93], [7.387, 2.902, 15.406], [3.657, 8.111, 9.69], [2.592, 6.965, 9.247], [4.341, 4.752, 11.948], [8.62, 5.064, 6.541], [3.021, 6.167, 7.847], [1.953, 4.755, 15.051], [1.232, 7.234, 12.687], [5.036, 8.625, 10.393], [7.309, 4.485, 15.697], [5.241, 7.974, 11.846], [7.438, 8.651, 14.728], [7.179, 5.429, 14.304], [2.45, 4.68, 5.638], [6.457, 4.384, 7.87], [3.416, 8.642, 6.102], [3.221, 0.674, 7.281], [8.192, 5.944, 9.148], [1.993, 8.897, 6.898], [6.089, 3.212, 6.818], [10.222, 5.947, 10.825], [8.752, 9.887, 7.163], [2.376, 6.126, 6.332], [6.188, 8.374, 7.653], [5.011, 3.895, 5.815], [3.694, 1.618, 9.751], [1.124, 6.006, 11.622], [4.198, 0.949, 11.138], [9.232, 0.253, 5.863], [8.74, 6.589, 10.558], [1.974, 7.705, 14.112], [0.744, 7.982, 7.424], [3.233, 3.182, 7.633], [9.786, 8.64, 7.335], [1.139, 7.653, 8.95], [7.53, 5.58, 7.657], [8.826, 3.444, 6.442], [0.48, 1.343, 7.481], [0.002, 1.269, 5.921], [3.533, 9.895, 5.072], [2.323, 6.034, 10.526], [3.462, 3.5, 6.034], [7.404, 2.807, 5.971], [4.726, 8.61, 7.035], [8.807, 0.345, 8.482], [3.287, 2.171, 5.127], [1.058, 7.43, 15.376], [3.953, 1.818, 8.182], [5.056, 2.131, 11.944], [2.821, 0.724, 5.674], [1.228, 4.532, 12.328], [9.991, 2.781, 5.514], [5.179, 10.235, 10.716], [9.069, 2.975, 7.984], [8.476, 6.103, 13.486], [6.768, 6.92, 7.235], [9.789, 1.638, 8.541], [0.836, 6.633, 6.494], [4.347, 3.404, 12.749], [7.237, 9.408, 6.989], [3.206, 0.349, 12.231], [10.348, 1.886, 9.996], [2.887, 2.9, 13.322], [3.229, 7.18, 5.421], [1.272, 0.677, 5.16], [8.751, 8.172, 10.727], [9.764, 5.351, 13.973], [6.17, 8.413, 9.262], [8.419, 3.499, 18.547], [8.93, 5.426, 20.178], [6.131, 5.039, 19.627], [10.094, 5.31, 23.879], [2.037, 5.315, 23.918], [7.605, 3.567, 22.11], [2.41, 1.538, 18.159], [0.888, 0.06, 23.499], [0.172, 0.413, 12.688], [10.131, 3.559, 21.922], [2.038, 8.809, 23.919], [1.001, 5.31, 20.214], [4.838, 5.321, 23.86], [8.0, 8.84, 18.217], [3.469, 8.814, 22.384], [10.169, 3.661, 19.686], [2.304, 5.296, 18.694], [6.575, 10.175, 18.832], [4.84, 1.821, 23.862], [9.036, 8.837, 20.152], [10.13, 7.061, 21.922], [4.879, 7.066, 21.902], [5.974, 8.019, 14.576], [9.015, 1.756, 20.314], [8.722, 5.317, 22.406], [3.991, 8.78, 20.206], [8.721, 1.817, 22.406], [0.889, 7.062, 23.501], [7.607, 7.069, 22.111], [6.13, 0.069, 23.494], [4.838, 8.819, 23.858], [10.376, 0.105, 19.746], [0.89, 3.561, 23.501], [2.35, 0.061, 22.101], [4.878, 3.564, 21.906], [2.325, 9.311, 14.239], [8.572, 5.165, 16.47], [3.704, 5.21, 20.267], [6.131, 3.568, 23.494], [3.672, 6.958, 18.349], [6.259, 1.848, 20.345], [7.278, 5.319, 23.923], [0.882, 1.976, 19.488], [2.353, 3.564, 22.104], [10.094, 8.818, 23.878], [2.444, 8.725, 18.672], [6.624, 7.377, 18.734], [2.04, 1.811, 23.918], [1.206, 10.316, 18.144], [6.131, 7.069, 23.491], [3.615, 1.767, 20.163], [1.122, 8.799, 20.154], [5.027, 6.824, 19.789], [7.696, 5.491, 18.345], [3.692, 10.426, 18.266], [3.47, 1.814, 22.387], [7.281, 1.82, 23.928], [7.603, 0.071, 22.112], [4.942, 3.383, 19.688], [7.278, 8.82, 23.924], [3.469, 5.316, 22.386], [4.96, 0.195, 19.828], [2.35, 7.064, 22.099], [8.721, 8.82, 22.405], [9.111, 7.063, 18.184], [0.663, 4.306, 17.937], [2.615, 1.755, 16.231], [4.878, 0.067, 21.905], [10.098, 1.811, 23.875], [10.129, 0.058, 21.919], [10.352, 7.072, 19.822], [7.562, 1.656, 18.802], [3.412, 3.559, 18.211], [3.51, 7.166, 13.993], [8.158, 1.451, 12.11], [4.666, 2.682, 16.074], [5.71, 2.263, 18.018], [1.231, 7.056, 18.237], [8.928, 9.826, 12.14], [0.186, 5.649, 16.025], [8.989, 0.211, 18.253], [7.888, 8.822, 16.256], [10.03, 2.417, 11.993], [5.263, 6.221, 13.211], [5.237, 3.615, 14.089], [4.464, 9.381, 13.684], [4.946, 0.827, 14.701], [0.499, 2.719, 14.019], [8.507, 7.724, 13.842], [6.749, 1.674, 13.72], [7.487, 10.042, 13.879], [1.852, 0.893, 14.018]]}, "structure_after_r2SCAN": {"cell_angstrom": [10.5, 10.5, 29.0], "elements": "Si O O O O O Si O O O O O Si Si O Si O O O Si O O O Si O Si Si Si O O Si Si O Si Si Si O O O Si Si O Si O O Si O O O O O Si O Si O O O O Si O Si O Si O O O O O O O O O O O O O O O Hf Hf O O O O O Hf Hf Hf Hf O O O O O O O Hf O Hf Hf O Hf O Hf Hf O O O O O Hf O O O O O O Hf O O O Hf O O Hf Hf O Hf O O Hf O Hf Hf O Hf O O O O O O Hf Hf O O O Tb O O Tb Tb O O Y Tb O Tb O O O Y O Tb", "tags": "11011111001111111000010010000111011000100000100000101010101000101110011111122212122121211121221121222221222111211212211212111112221221221112221111111111111111111111", "positions_angstrom": [[1.596, 3.597, 13.802], [6.038, 3.966, 16.421], [5.498, 1.942, 7.641], [7.929, 5.63, 11.712], [7.74, 2.501, 14.738], [3.61, 8.08, 9.638], [2.553, 6.914, 9.24], [4.252, 4.422, 11.906], [8.62, 5.064, 6.541], [3.021, 6.167, 7.847], [1.876, 4.347, 15.171], [1.106, 6.986, 12.683], [5.004, 8.482, 10.341], [7.183, 3.912, 15.246], [5.186, 7.726, 11.734], [7.394, 8.286, 14.467], [7.073, 5.084, 14.037], [2.45, 4.68, 5.638], [6.457, 4.384, 7.87], [3.416, 8.642, 6.102], [3.221, 0.674, 7.281], [8.284, 5.798, 9.071], [1.993, 8.897, 6.898], [6.089, 3.212, 6.818], [10.289, 5.578, 10.786], [8.752, 9.887, 7.163], [2.376, 6.126, 6.332], [6.188, 8.374, 7.653], [5.011, 3.895, 5.815], [3.658, 1.502, 9.719], [1.167, 5.77, 11.611], [4.077, 0.737, 11.067], [9.232, 0.253, 5.863], [8.853, 6.315, 10.479], [1.878, 7.389, 14.096], [0.744, 7.982, 7.424], [3.233, 3.182, 7.633], [9.786, 8.64, 7.335], [1.107, 7.607, 8.956], [7.53, 5.58, 7.657], [8.826, 3.444, 6.442], [0.48, 1.343, 7.481], [0.002, 1.269, 5.921], [3.533, 9.895, 5.072], [2.358, 5.967, 10.523], [3.462, 3.5, 6.034], [7.404, 2.807, 5.971], [4.726, 8.61, 7.035], [8.807, 0.345, 8.482], [3.287, 2.171, 5.127], [1.054, 7.066, 15.418], [3.953, 1.818, 8.182], [4.947, 1.845, 11.909], [2.821, 0.724, 5.674], [1.443, 4.366, 12.375], [9.991, 2.781, 5.514], [5.135, 10.059, 10.763], [9.069, 2.975, 7.984], [8.407, 5.737, 13.277], [6.768, 6.92, 7.235], [9.789, 1.638, 8.541], [0.836, 6.633, 6.494], [4.319, 3.107, 12.742], [7.237, 9.408, 6.989], [3.02, 0.102, 12.068], [10.307, 1.903, 10.014], [2.921, 2.599, 13.469], [3.229, 7.18, 5.421], [1.272, 0.677, 5.16], [8.91, 7.882, 10.622], [9.691, 4.966, 13.754], [6.188, 8.365, 9.262], [8.161, 2.642, 18.174], [8.658, 4.561, 19.829], [5.838, 4.172, 19.221], [9.817, 4.416, 23.524], [1.76, 4.422, 23.563], [7.328, 2.674, 21.755], [2.141, 0.663, 17.833], [0.612, -0.834, 23.144], [-0.092, 0.294, 12.482], [9.854, 2.665, 21.566], [1.761, 7.915, 23.563], [0.744, 4.427, 19.894], [4.562, 4.428, 23.505], [7.745, 8.01, 17.926], [3.192, 7.92, 22.028], [9.898, 2.799, 19.321], [2.034, 4.406, 18.346], [6.294, 9.338, 18.468], [4.563, 0.927, 23.506], [8.763, 7.972, 19.84], [9.854, 6.168, 21.567], [4.603, 6.172, 21.546], [5.885, 7.746, 14.391], [8.738, 0.903, 19.976], [8.445, 4.423, 22.051], [3.7, 7.892, 19.821], [8.445, 0.924, 22.05], [0.612, 6.168, 23.145], [7.33, 6.175, 21.755], [5.853, -0.824, 23.138], [4.562, 7.925, 23.502], [10.122, -0.742, 19.409], [0.614, 2.667, 23.145], [2.074, -0.832, 21.745], [4.602, 2.671, 21.55], [2.18, 8.992, 14.129], [8.352, 4.591, 16.167], [3.434, 4.342, 19.924], [5.855, 2.674, 23.138], [3.409, 6.058, 17.968], [5.964, 0.955, 19.995], [7.002, 4.425, 23.568], [0.619, 1.12, 19.161], [2.077, 2.671, 21.748], [9.817, 7.924, 23.522], [2.16, 7.849, 18.219], [6.367, 6.522, 18.391], [1.764, 0.917, 23.563], [0.935, 9.476, 17.802], [5.855, 6.175, 23.135], [3.343, 0.866, 19.795], [0.868, 7.922, 19.75], [4.743, 5.95, 19.411], [7.453, 4.644, 18.003], [3.434, 9.547, 17.865], [3.194, 0.92, 22.031], [7.005, 0.927, 23.573], [7.326, -0.823, 21.756], [4.685, 2.513, 19.358], [7.002, 7.927, 23.569], [3.193, 4.423, 22.03], [4.666, -0.714, 19.461], [2.074, 6.17, 21.744], [8.444, 7.926, 22.049], [8.899, 6.268, 17.864], [0.346, 3.485, 17.62], [2.306, 1.074, 15.956], [4.601, -0.826, 21.55], [9.822, 0.917, 23.519], [9.853, -0.836, 21.564], [10.106, 6.204, 19.503], [7.286, 0.805, 18.474], [3.155, 2.707, 17.902], [3.408, 6.84, 13.928], [7.937, 1.267, 11.783], [4.321, 2.193, 15.834], [5.49, 1.523, 17.659], [0.961, 6.15, 17.914], [8.779, 9.72, 11.739], [-0.045, 5.247, 15.923], [8.736, -0.625, 17.97], [7.844, 8.291, 16.001], [9.733, 2.375, 11.977], [5.182, 5.978, 13.052], [5.292, 3.234, 14.027], [4.308, 9.079, 13.56], [4.867, 0.434, 14.573], [0.437, 2.498, 13.864], [8.435, 7.323, 13.639], [6.642, 1.244, 13.479], [7.494, 9.679, 13.629], [1.601, 0.557, 13.767]]}, "notes_on_the_results": {"known_limit": "Where our DFT code holds a lanthanide's 4f shell in the core, it uses pslibrary's PAW files with an added f projector. That projector was set by agreement with VASP, so a repeat in VASP isn't wholly independent. "}, "run_times": ["melt and quench of 2 cells with the learned potential PET-MAD, 64 runs (164 atoms): 2,499 to 4,549 s each on 4 vCPUs (AMD EPYC, Intel Xeon).", "r²SCAN relaxation in our DFT code, 127 runs (164 atoms): 147 to 1,082 s each on 16 vCPUs (AMD EPYC, Intel Xeon).", "HSE06 single point in our DFT code, 4 runs (164 atoms): 562 to 1,181 s each on 16 vCPUs (AMD EPYC, Intel Xeon)."]}